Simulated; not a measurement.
{"formula": "BaPdIn2Ge", "space_group": "I4mm", "property": "band gap", "method": {"name": "HSE06, without phonons or spin–orbit coupling", "program": "dft", "known_error": "In our tests HSE06 closed several narrow gaps, of up to 0.3 eV, and an optical one of 0.75 eV. A zero can also be false where the real crystal has a lower symmetry."}, "structure": {"cell": {"a": 4.631, "c": 11.662}, "sites": [["Ba", "2a", 0, 0, 0], ["Pd", "2a", 0, 0, 0.373], ["In", "4b", 0, 0.5, 0.2487], ["Ge", "2a", 0, 0, 0.5907]], "relaxed_in": "r²SCAN", "starting_structure": "a calculated one from the Open Quantum Materials Database"}, "values": {"band_gap_eV": 0.0, "band_gap_with_spin_orbit_eV": null}, "ground_state": {"method": "r²SCAN", "program": "dft", "energy_above_hull_meV_per_atom": 0, "band_gap_eV": 0.0, "magnetic_order": "none"}, "notes_on_the_results": {"notes": ["HSE06 with spin–orbit coupling wasn't run, since so plain a metal would have no gap with it either."]}, "run_times": {"this_property": ["HSE06 single point with band energies (5 atoms, 147 k-points, bands at 8 k-points): 1.8 min on 16 vCPUs (AMD EPYC)."]}}